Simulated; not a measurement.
{"formula": "Ca2CrNbO6", "space_group": "P2_1/c", "property": "magnetocrystalline anisotropy and orbital moments", "method": {"name": "r²SCAN with spin–orbit coupling, in the projected form, by second variation, without the spins' canting", "program": "dft", "known_error": "On insulators with first-row d³ or high-spin d⁵ ions in our tests, it missed the measured anisotropy by up to 0.35 meV per magnetic atom. On eight of those in the DFT code, second variation missed by up to 0.13 meV, which was half of that crystal's measured value, and gave the wrong sign for one with a tiny anisotropy. r²SCAN has no unique form for spins that can tilt. On 60 random magnets with small cells, in the DFT code but with older PAW data and coarser k-meshes, the spin–orbit part in its multicollinear form, which we trust less, differed from the projected form's by a median of 21%, and had the other sign for 6."}, "notes": ["These values belong to the calculated collinear order, which may well not be the real one, and another order would have others.", "Spin–orbit coupling is added to the collinear state by second variation. In r²SCAN the spin moments within atomic spheres are Cr ±2.36 μB. This calculation leaves out the U, so its moments and gap differ from the ground state's. Without spin–orbit coupling, and on a rough k-mesh, the gap is about 2.0 eV.", "The anisotropy is for 0 K, and includes the dipolar energy. We haven't tested the orbital moments against measurements.", "The remaining notes are on the crystal's structure and ground state.", "In our tests on oxides, the gap in r²SCAN with a U missed measured ones by 0.5 eV on average, and was about as often too wide as too narrow.", "r²SCAN+U can choose the wrong magnetic order, or give one to a crystal that really has none."], "values": {"anisotropy_constant_MJ_per_m3": 0.003, "anisotropy_energy_meV_per_magnetic_atom": 0.0021, "easy_axis": "a", "hard_axis": "[0.98 0 1]", "direction_is_clear_of_the_known_error": false, "orbital_moments_μB": {"spins along a": {"Cr": -0.025}, "spins along b": {"Cr": -0.026}}}, "structure": {"cell": {"a": 5.403, "b": 5.518, "c": 9.389, "beta": 124.92}, "sites": [["Ca", "4e", 0.238, 0.0463, 0.7486], ["Cr", "2a", 0, 0, 0], ["Nb", "2d", 0.5, 0, 0.5], ["O", "4e", 0.1636, 0.2072, 0.4573], ["O", "4e", 0.249, 0.7086, 0.455], ["O", "4e", 0.3341, 0.0235, 0.25]], "relaxed_in": "r²SCAN+U (U = 1 eV on Cr)", "starting_structure": "a calculated one from the Open Quantum Materials Database"}, "ground_state": {"method": "r²SCAN+U", "program": "dft", "energy_above_hull_meV_per_atom": 0, "magnetic_order": "antiferromagnetic"}, "notes_on_the_results": {"notes": ["In the calculated order, spins are parallel out to 5.40 Å, and opposed in all of the Cr–Cr pairs at 5.45 Å and in none at 5.52 Å. The real crystal's pattern can be another.", "The easiest direction comes out as a. Spins along b cost 0.0021 meV per magnetic atom more, and along [0.98 0 1], the hardest, 0.0127. The barrier between the first two is K = 0.0030 MJ/m³, to within about 0.0003 from the k-points and their smearing. K is less than semilocal functionals usually miss by in an insulator, so which direction is easier isn't settled.", "In meV per magnetic atom, the energy along b less that along a is made of +0.0014 from spin–orbit coupling in second variation and +0.0007 from the dipolar fields between the atoms (without a sample's shape). Half the change in each element's spin–orbit energy is Ca +0.0001, Cr +0.0002, Nb +0.0014, O −0.0002. That splits what two elements cause together equally between them, and would add up to the first part if second order were exact.", "Orbital moments are means over a site's atoms, projected on orthogonalised (Löwdin) atomic orbitals, in second variation, and positive where parallel to the atom's spin.", "The dipolar part is summed over the spin density of the run without spin–orbit coupling. It leaves out each atom's field on itself, taking an atom to be all the points that lie nearest to it. With touching spheres as the atoms, it would be +0.0006 meV per magnetic atom, in place of +0.0007.", "In its projected form, r²SCAN sees the spin density only along the direction that is being tested, so a tilt of the spins away from that direction has no exchange field. Symmetry lets the spins cant when they lie along some of these directions. The projected form leaves out the energy of that canting, which can exceed the whole anisotropy, and reverse its sign. Second variation in the multicollinear form, which includes canting but can also give an ion a false anisotropy, above all one of spin ½, would make the whole energy along b less that along a +0.0044 meV per magnetic atom, in place of +0.0021.", "The finest k-mesh has 432 points, with a smearing of 0.05 eV. The directions are compared by their free energies at that smearing. The PAW data and the cutoff, of 594 eV, are the defaults of the DFT code."]}, "run_times": {"this_property": ["r²SCAN single point (20 atoms, 54 k-points, spin-polarised): 37 s on 4 vCPUs (Intel Xeon).", "NumPy and SciPy, dipolar sum over the spin density: 24 s on 4 vCPUs (Intel Xeon).", "r²SCAN single point with force-theorem magnetic anisotropy, continued from the converged state, 2 runs (20 atoms, 54 k-points, 432-point k-mesh for the non-self-consistent bands, spin-polarised): 6.3 to 8.0 min each on 4 vCPUs (Intel Xeon).", "Together these used 61 vCPU-minutes."]}}